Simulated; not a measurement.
{"series": "Core levels of the products of the adsorption of compounds of S on Ru(0001), with a quarter layer of O in hcp hollows (2×2)", "what_changes": "the ligands", "about": "These values are gathered from the members' own records, and the series may have further members that aren't given here. A pair of members is compared in the methods that have both. The methods disagree on it if two put it in opposite orders, each by more than any stated margin, and it's otherwise too close to tell if one is within that margin. Signs are counted likewise. A percentage is null where the mean size is within the margin. Agreement between methods doesn't show that they're right.", "quantities": [{"quantity": "shift of the named atom's line from the free molecule's, in eV", "methods_and_checks": ["Plane-wave PAW DFT in VASP 6.6.1, as the difference of total energies with and without a core hole, corrected on a surface for the hole's periodic images. Each functional takes the same structure, which r²SCAN+rVV10 in our DFT code relaxed, mostly from a learned potential's proposal. Each element's binding energies are tied to one measured line, so the functionals' agreement on their size shows little, and it's their changes between members that test them. The runs have a frozen core, and on our test molecules r²SCAN's 2p shifts of Al, Si, P and S were on average 6 to 7% larger than all-electron PySCF's, by up to 0.6 eV, and some metals' were off by as large a share or more. A small shift whose initial- and final-state parts nearly cancel can be off by a larger one. A member with unlike atoms of an element gives the sort that its note names. Unless the quantity names an element, that atom can be of another element from one member to the next, as the one that binds comes first. Outside metals each face has its own zero, its vacuum level, so a change of binding energy between faces includes that of their potentials, and spectra wouldn't show it as it stands. Members can differ in their site and coverage, and their own records have the known errors."], "members": [{"member": "SOCl2", "note": "2p3/2 of Cl, bonded to 3 Ru of the surface; counted from free SOCl2's Cl bonded to S", "r²SCAN": -2.82, "RPBE": -2.8, "PBEsol": -2.55}, {"member": "SF4", "note": "2p3/2 of S in F3S, bonded to 3 F, and to Ru of the surface; counted from free SF4's S bonded to 4 F; its sort is unchecked against measurements", "r²SCAN": -5.04, "RPBE": -4.99, "PBEsol": -4.77}, {"member": "SF6", "note": "1s of F, bonded to 2 Ru of the surface; counted from free SF6's F bonded to S; its sort is unchecked against measurements", "r²SCAN": -6.75, "RPBE": -6.64, "PBEsol": -6.43}], "agreement": {"margin": 0.1, "all methods": {"on_each_member's_sign": {"agree": 3, "disagree": 0}, "on_each_pair's_order": {"agree": 3, "disagree": 0}}, "RPBE against r²SCAN": {"on_each_member's_sign": {"agree": 3, "disagree": 0}, "on_each_pair's_order": {"agree": 3, "disagree": 0}, "mean_difference": 0.06, "mean_absolute_difference_as_percent_of_the_mean_size": 1.2, "mean_absolute_difference_in_changes_between_members_as_percent_of_their_mean_size": 2.3}, "PBEsol against r²SCAN": {"on_each_member's_sign": {"agree": 3, "disagree": 0}, "on_each_pair's_order": {"agree": 3, "disagree": 0}, "mean_difference": 0.287, "mean_absolute_difference_as_percent_of_the_mean_size": 5.9, "mean_absolute_difference_in_changes_between_members_as_percent_of_their_mean_size": 1.3}}}, {"quantity": "S 2p3/2 binding energy from the Fermi level, in eV", "methods_and_checks": ["Plane-wave PAW DFT in VASP 6.6.1, as the difference of total energies with and without a core hole, corrected on a surface for the hole's periodic images. Each functional takes the same structure, which r²SCAN+rVV10 in our DFT code relaxed, mostly from a learned potential's proposal. Each element's binding energies are tied to one measured line, so the functionals' agreement on their size shows little, and it's their changes between members that test them. The runs have a frozen core, and on our test molecules r²SCAN's 2p shifts of Al, Si, P and S were on average 6 to 7% larger than all-electron PySCF's, by up to 0.6 eV, and some metals' were off by as large a share or more. A small shift whose initial- and final-state parts nearly cancel can be off by a larger one. A member with unlike atoms of an element gives the sort that its note names. Unless the quantity names an element, that atom can be of another element from one member to the next, as the one that binds comes first. Outside metals each face has its own zero, its vacuum level, so a change of binding energy between faces includes that of their potentials, and spectra wouldn't show it as it stands. Members can differ in their site and coverage, and their own records have the known errors."], "members": [{"member": "SOCl2", "note": "2p3/2 of S in OS, bonded to O, and to 2 Ru of the surface", "r²SCAN": 162.86, "RPBE": 162.94, "PBEsol": 163.02}, {"member": "SF4", "note": "2p3/2 of S in F3S, bonded to 3 F, and to Ru of the surface; its sort is unchecked against measurements", "r²SCAN": 167.16, "RPBE": 166.98, "PBEsol": 166.97}, {"member": "SF6", "note": "2p3/2 of S in F3S (which has no bond to the surface), bonded to 3 F; its own record has a doubt; its sort is unchecked against measurements", "r²SCAN": 168.49, "RPBE": 168.2, "PBEsol": 168.15}], "agreement": {"margin": 0.1, "all methods": {"on_each_member's_sign": {"agree": 3, "disagree": 0}, "on_each_pair's_order": {"agree": 3, "disagree": 0}}, "RPBE against r²SCAN": {"on_each_member's_sign": {"agree": 3, "disagree": 0}, "on_each_pair's_order": {"agree": 3, "disagree": 0}, "mean_difference": -0.13, "mean_absolute_difference_as_percent_of_the_mean_size": 0.1, "mean_absolute_difference_in_changes_between_members_as_percent_of_their_mean_size": 6.6}, "PBEsol against r²SCAN": {"on_each_member's_sign": {"agree": 3, "disagree": 0}, "on_each_pair's_order": {"agree": 3, "disagree": 0}, "mean_difference": -0.123, "mean_absolute_difference_as_percent_of_the_mean_size": 0.1, "mean_absolute_difference_in_changes_between_members_as_percent_of_their_mean_size": 8.9}}}, {"quantity": "shift from the substrate's own line, of a surface atom that the species has changed, in eV", "methods_and_checks": ["Plane-wave PAW DFT in VASP 6.6.1, as the difference of total energies with and without a core hole, corrected on a surface for the hole's periodic images. Each functional takes the same structure, which r²SCAN+rVV10 in our DFT code relaxed, mostly from a learned potential's proposal. Each element's binding energies are tied to one measured line, so the functionals' agreement on their size shows little, and it's their changes between members that test them. The runs have a frozen core, and on our test molecules r²SCAN's 2p shifts of Al, Si, P and S were on average 6 to 7% larger than all-electron PySCF's, by up to 0.6 eV, and some metals' were off by as large a share or more. A small shift whose initial- and final-state parts nearly cancel can be off by a larger one. A member with unlike atoms of an element gives the sort that its note names. Unless the quantity names an element, that atom can be of another element from one member to the next, as the one that binds comes first. Outside metals each face has its own zero, its vacuum level, so a change of binding energy between faces includes that of their potentials, and spectra wouldn't show it as it stands. Members can differ in their site and coverage, and their own records have the known errors."], "members": [{"member": "SOCl2", "note": "3d5/2 of surface Ru bonded to 9 Ru, and to O of the species", "r²SCAN": -0.23, "RPBE": -0.2, "PBEsol": -0.18}, {"member": "SF4", "note": "3d5/2 of surface Ru bonded to 9 Ru, and to S of the species; its sort is unchecked against measurements", "r²SCAN": -0.05, "RPBE": -0.06, "PBEsol": -0.08}, {"member": "SF6", "note": "3d5/2 of surface Ru bonded to 9 Ru, and to F of the species; its sort is unchecked against measurements", "r²SCAN": 0.05, "RPBE": 0.04, "PBEsol": 0.06}], "agreement": {"margin": 0.1, "all methods": {"on_each_member's_sign": {"agree": 1, "disagree": 0, "too_close_to_tell": 2}, "on_each_pair's_order": {"agree": 1, "disagree": 0, "too_close_to_tell": 2}}, "RPBE against r²SCAN": {"on_each_member's_sign": {"agree": 1, "disagree": 0, "too_close_to_tell": 2}, "on_each_pair's_order": {"agree": 2, "disagree": 0, "too_close_to_tell": 1}, "mean_difference": 0.00333, "mean_absolute_difference_as_percent_of_the_mean_size": 15.2, "mean_absolute_difference_in_changes_between_members_as_percent_of_their_mean_size": 14.3}, "PBEsol against r²SCAN": {"on_each_member's_sign": {"agree": 1, "disagree": 0, "too_close_to_tell": 2}, "on_each_pair's_order": {"agree": 1, "disagree": 0, "too_close_to_tell": 2}, "mean_difference": 0.01, "mean_absolute_difference_as_percent_of_the_mean_size": 27.3, "mean_absolute_difference_in_changes_between_members_as_percent_of_their_mean_size": 28.6}}}, {"quantity": "F 1s binding energy from the Fermi level, in eV", "methods_and_checks": ["Plane-wave PAW DFT in VASP 6.6.1, as the difference of total energies with and without a core hole, corrected on a surface for the hole's periodic images. Each functional takes the same structure, which r²SCAN+rVV10 in our DFT code relaxed, mostly from a learned potential's proposal. Each element's binding energies are tied to one measured line, so the functionals' agreement on their size shows little, and it's their changes between members that test them. The runs have a frozen core, and on our test molecules r²SCAN's 2p shifts of Al, Si, P and S were on average 6 to 7% larger than all-electron PySCF's, by up to 0.6 eV, and some metals' were off by as large a share or more. A small shift whose initial- and final-state parts nearly cancel can be off by a larger one. A member with unlike atoms of an element gives the sort that its note names. Unless the quantity names an element, that atom can be of another element from one member to the next, as the one that binds comes first. Outside metals each face has its own zero, its vacuum level, so a change of binding energy between faces includes that of their potentials, and spectra wouldn't show it as it stands. Members can differ in their site and coverage, and their own records have the known errors."], "members": [{"member": "SF4", "note": "1s of F, bonded to 3 Ru of the surface; its sort is unchecked against measurements", "r²SCAN": 683.02, "RPBE": 683.04, "PBEsol": 683.17}, {"member": "SF6", "note": "1s of F, bonded to 2 Ru of the surface; its sort is unchecked against measurements", "r²SCAN": 682.92, "RPBE": 682.93, "PBEsol": 683.06}], "agreement": {"margin": 0.1, "all methods": {"on_each_member's_sign": {"agree": 2, "disagree": 0}, "on_each_pair's_order": {"agree": 0, "disagree": 0, "too_close_to_tell": 1}}, "RPBE against r²SCAN": {"on_each_member's_sign": {"agree": 2, "disagree": 0}, "on_each_pair's_order": {"agree": 0, "disagree": 0, "too_close_to_tell": 1}, "mean_difference": 0.015, "mean_absolute_difference_as_percent_of_the_mean_size": 0.0, "mean_absolute_difference_in_changes_between_members_as_percent_of_their_mean_size": 10.0}, "PBEsol against r²SCAN": {"on_each_member's_sign": {"agree": 2, "disagree": 0}, "on_each_pair's_order": {"agree": 0, "disagree": 0, "too_close_to_tell": 1}, "mean_difference": 0.145, "mean_absolute_difference_as_percent_of_the_mean_size": 0.0, "mean_absolute_difference_in_changes_between_members_as_percent_of_their_mean_size": 10.0}}}]}